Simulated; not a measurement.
{"formula": "C30H24CoN4O8", "space_group": "P-1", "property": "orbital make-up of the electronic states", "method": {"name": "r²SCAN+rVV10, with Löwdin's projections of the states", "program": "our DFT code", "known_error": "In our tests on 61 crystals, our DFT code and VASP agreed within 0.05 eV on a centre and 1 point on a share nine times in ten, but another choice of orbitals often changes a share by 10 to 60% of itself, and typically moves a centre by 0.1 eV, or by 0.3 for an early metal's d and 0.7 for a metal's p."}, "notes": ["Our DFT code projects the states on free atoms' orbitals, made orthogonal by Löwdin's method, and our own script averages over energy, so counts and shares are approximate.", "A shell's centre is the mean energy of the middle 80% of its filled states, over all its element's atoms, and its marks are the means around their 10% and 90% points. Its count includes its share of the bonds, so a formally empty shell has one too.", "Energies are from the valence-band top, and states are counted down to −12 eV. A shell may have gaps between its marks, so its centre is a mean and needn't be a level. Weight in a distant band can pull a mark far out, and the centre too.", "The shares of the highest filled and the lowest empty state are means over any states that are degenerate with them. Those within 0.3 eV can differ, since a flatter band nearby can outweigh that state.", "The rest of the states lies in shells that aren't named, such as most elements' outer s, or in no orbital, as between the atoms. Most metals' empty p shells aren't projected on, so their neighbours' counts and shares take in part of that weight.", "The remaining notes are on the crystal's structure and ground state.", "Without a U, the gap in r²SCAN+rVV10 of a compound with moments on an open d shell can be several times too narrow.", "r²SCAN+rVV10 can choose the wrong magnetic order, or give one to a crystal that really has none."], "caution": "Some of these results are doubtful; see the notes after them.", "structure": {"cell": {"a": 8.252, "b": 9.606, "c": 9.555, "alpha": 107.48, "beta": 103.76, "gamma": 109.13}, "sites": [["N", "2i", 0.007, 0.821, 0.8104], ["N", "2i", 0.186, 0.9249, 0.4713], ["H", "2i", 0.0677, 0.7364, 0.1685], ["H", "2i", 0.0671, 0.9221, 0.4034], ["H", "2i", 0.1649, 0.1508, 0.3629], ["H", "2i", 0.1765, 0.1652, 0.8556], ["H", "2i", 0.1812, 0.3705, 0.5842], ["H", "2i", 0.1812, 0.7743, 0.9639], ["H", "2i", 0.1886, 0.5541, 0.7577], ["H", "2i", 0.1755, 0.5301, 0.0579], ["H", "2i", 0.2803, 0.2312, 0.0412], ["H", "2i", 0.4119, 0.4898, 0.2351], ["H", "2i", 0.4482, 0.0857, 0.8563], ["H", "2i", 0.4613, 0.3476, 0.4774], ["Co", "1a", 0, 0, 0], ["C", "2i", 0.0012, 0.5664, 0.5644], ["C", "2i", 0.0906, 0.2211, 0.3414], ["C", "2i", 0.0984, 0.3457, 0.4656], ["C", "2i", 0.1026, 0.7374, 0.8403], ["C", "2i", 0.1041, 0.6123, 0.723], ["C", "2i", 0.1713, 0.7177, 0.2447], ["C", "2i", 0.2331, 0.6044, 0.1841], ["C", "2i", 0.25, 0.0219, 0.6282], ["C", "2i", 0.2463, 0.8123, 0.4078], ["C", "2i", 0.3671, 0.5812, 0.2836], ["C", "2i", 0.3823, 0.7918, 0.5101], ["C", "2i", 0.3942, 0.007, 0.7316], ["C", "2i", 0.4037, 0.1281, 0.2111], ["C", "2i", 0.4391, 0.6729, 0.4444], ["C", "2i", 0.4546, 0.8934, 0.6756], ["O", "2i", 0.1579, 0.1916, 0.9572], ["O", "2i", 0.1786, 0.1159, 0.674], ["O", "2i", 0.2399, 0.0197, 0.1555], ["O", "2i", 0.4595, 0.2504, 0.1826]], "relaxed_in": "r²SCAN+rVV10", "starting_structure": "a measured one from the Crystallography Open Database"}, "values": {"filled_shells": {"N 2p": {"electrons_per_atom": 3.3, "centre_eV": -5.91, "lower_mark_eV": -10.2, "upper_mark_eV": -2.2}, "H 1s": {"electrons_per_atom": 0.6, "centre_eV": -7.03, "lower_mark_eV": -10.3, "upper_mark_eV": -4.3}, "Co 3d": {"electrons_per_atom": 7.2, "centre_eV": -1.79, "lower_mark_eV": -4.9, "upper_mark_eV": -0.1}, "C 2p": {"electrons_per_atom": 2.5, "centre_eV": -5.81, "lower_mark_eV": -9.7, "upper_mark_eV": -2.1}, "O 2p": {"electrons_per_atom": 4.8, "centre_eV": -4.6, "lower_mark_eV": -8.5, "upper_mark_eV": -1.9}}, "shares_within_0.3_eV_of_the_valence_band_top_percent": {"Co 3d": 87, "O 2p": 5, "C 2p": 4, "N 2p": 2, "the rest": 1}, "shares_within_0.3_eV_of_the_conduction_band_bottom_percent": {"C 2p": 59, "N 2p": 21, "Co 3d": 15, "O 2p": 2, "the rest": 3}, "shares_of_the_highest_filled_state_percent": {"Co 3d": 90, "O 2p": 5, "C 2p": 4, "the rest": 1}, "shares_of_the_lowest_empty_state_percent": {"C 2p": 42, "Co 3d": 40, "N 2p": 14, "O 2p": 2, "the rest": 2}, "other_spins_edge_below_the_valence_band_top_eV": 0.3, "other_spins_edge_above_the_conduction_band_bottom_eV": 0.04, "top_and_bottom_have_opposite_spins": false}, "ground_state": {"method": "r²SCAN+rVV10", "program": "our DFT code", "energy_above_hull_meV_per_atom": 169, "magnetic_order": "ferromagnetic", "kind_of_order_is_decided_in_this_method": false}, "notes_on_the_results": {"notes": ["What a shell has below the lowest energy that is counted, as in the 2s bands of N, O and F, is left out, so its count can be short. That limit may run through a band here, so the marks and centres of N 2p and H 1s may depend on it.", "The remaining notes are on the crystal's structure and ground state.", "Its volume ends 5% smaller than in the measured structure from which it began. The calculation leaves out thermal and zero-point expansion.", "The magnetic order is undecided, since the lowest states are too close to rank with confidence. The spins lie 8.3 Å or more apart and hardly couple, so they would be paramagnetic at all but the lowest temperatures.", "The gap depends on the order: in r²SCAN+rVV10 and on the same k-points, another state, with opposed spins and no net moment, has a gap that is 0.06 eV wider."]}, "run_times": {"this_property": ["Our DFT code, r²SCAN+rVV10 single point with density of states (67 atoms, 36 k-points, 392-point k-mesh for the density of states, spin-polarised): 7.8 min on 16 vCPUs (AMD EPYC)."]}}